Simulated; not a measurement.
{"formula": "K3PaPu2Se6", "space_group": "C2/m", "property": "band gap", "method": {"name": "HSE06, without phonons or spin–orbit coupling", "program": "dft", "known_error": "We have no test on such magnets, and in our tests on four magnetic dioxides of actinides HSE06 missed the measured gap by 0.3 eV on average."}, "notes": ["HSE06 with spin–orbit coupling isn't set up here for magnets.", "Spin–orbit coupling, which is left out, splits a partly filled f shell, and may change this gap markedly.", "Coordinates of k are in the reciprocal axes of the conventional cell.", "The remaining notes are on the crystal's structure and ground state.", "Few compounds of Pa have been made, so a missing competing phase is likelier than usual.", "A partly filled 5f shell has several states in r²SCAN, and a calculation can end in one that is up to 0.1 eV per atom above the lowest, with another gap and another ranking of the magnetic orders.", "The ground state's moments on protactinium and plutonium are the spins alone, without the orbital moments that spin–orbit coupling brings. The real moments on protactinium and plutonium, and their order, may be quite different, or they may vanish.", "r²SCAN+rVV10 can give a metal moments that are too large, or that the real one lacks, and can choose the wrong order."], "caution": "Some of these results are doubtful; see the notes after them.", "structure": {"cell": {"a": 7.42, "b": 12.927, "c": 7.935, "beta": 108.32}, "sites": [["K", "2a", 0, 0, 0], ["K", "4g", 0, 0.331, 0], ["Pa", "2d", 0, 0.5, 0.5], ["Pu", "4h", 0, 0.1664, 0.5], ["Se", "4i", 0.245, 0, 0.7113], ["Se", "8j", 0.2325, 0.3378, 0.7118]], "relaxed_in": "r²SCAN+rVV10", "starting_structure": "a calculated one from the Alexandria database"}, "values": {"band_gap_eV": 0.46, "gap_type": "direct", "valence_top_at": "zone-boundary point k = (0.5, 0.5, −0.5)", "conduction_bottom_at": "zone-boundary point k = (0.5, 0.5, −0.5)", "least_direct_gap_eV": 0.46, "band_gap_with_spin_orbit_eV": null}, "ground_state": {"method": "r²SCAN+rVV10", "program": "dft", "energy_above_hull_meV_per_atom": 0, "band_gap_eV": 0.0, "band_gap_with_spin_orbit_eV": 0.0, "magnetic_order": "ferromagnetic", "kind_of_order_is_decided_in_this_method": false}, "notes_on_the_results": {"notes": ["Both edges belong to the majority spin.", "The valence bands are as high at the zone-boundary point k = (0.5, 0.5, 0), to within 0.01 eV.", "HSE06's state is the lower of two that were found with the d or f orbitals filled differently, by 5 meV per atom.", "The remaining notes are on the crystal's structure and ground state.", "The magnetic order is undecided, since the lowest states are too close to rank with confidence.", "The magnetic order is in doubt, since the runs that ranked the orders may have filled the orbitals differently.", "The ground state's Fermi level lies less than 0.1 eV above a gap of about 0.3 eV, with 1 electron between them for every 12 atoms. r²SCAN puts the filled 5f levels of protactinium and plutonium too high and the empty ones too low, which can close a gap, and then makes its magnetic order unreliable."]}, "run_times": {"this_property": ["HSE06 single point with band energies (12 atoms, 45 k-points, bands at 10 k-points, spin-polarised): 82 min on 16 vCPUs (Intel Xeon).", "HSE06 single point with band energies, 2 runs (12 atoms, 45 k-points, spin-polarised): 60 min (bands at 10 k-points) and 97 min (bands at 7 k-points) on 32 vCPUs (Intel Xeon).", "PBEsol+U single point, 2 runs (12 atoms, 8 k-points, spin-polarised): 39 s to 4.9 min each on 4 vCPUs (Intel Xeon).", "PBEsol+U search for the lowest filling of the orbitals (12 atoms, 8 k-points, spin-polarised, light settings): 13 min on 4 vCPUs (Intel Xeon).", "Together these used 107 vCPU-hours."]}}